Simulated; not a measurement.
{"formula": "DyGa2", "space_group": "P6/mmm", "property": "orbital make-up of the electronic states", "method": {"name": "r²SCAN, with Löwdin's projections of the states", "program": "our DFT code", "known_error": "In our tests on 61 crystals, our DFT code and VASP agreed within 0.05 eV on a centre and 1 point on a share nine times in ten, but another choice of orbitals often changes a share by 10 to 60% of itself, and typically moves a centre by 0.1 eV, or by 0.3 for an early metal's d and 0.7 for a metal's p."}, "notes": ["Our DFT code projects the states on free atoms' orbitals, made orthogonal by Löwdin's method, and our own script averages over energy, so counts and shares are approximate.", "A shell's centre is the mean energy of the middle 80% of its filled states, over all its element's atoms, and its marks are the means around their 10% and 90% points. Its count includes its share of the bonds, so a formally empty shell has one too.", "Energies are from the Fermi level, and states are counted down to −17 eV. A shell may have gaps between its marks, so its centre is a mean and needn't be a level. Weight in a distant band can pull a mark far out, and the centre too.", "Densities of states are of both spins, and are converged to about 5%, except beside narrow peaks and in dips. Those at the Fermi level are averaged over about 0.1 eV, so beside a steep edge they take in its tail.", "The rest of the states lies in shells that aren't named, such as most elements' outer s, or in no orbital, as between the atoms. Most metals' empty p shells aren't projected on, so their neighbours' counts and shares take in part of that weight.", "The d shell of Dy is wide enough to take in part of the neighbours' states, so its weight in the filled states and at the Fermi level can be too high.", "The remaining notes are on the crystal's structure and ground state.", "Dy is calculated as trivalent, with its 4f electrons held in the core, so their moment and levels are left out. Its PAW file is pslibrary's, regenerated with an added f projector that was set by agreement with VASP."], "caution": "The crystal's structure or ground state is in some doubt; see the notes after the results.", "values": {"filled_shells": {"Dy 5d": {"electrons_per_atom": 2.0, "centre_eV": -2.1, "lower_mark_eV": -7.1, "upper_mark_eV": -0.3}, "Ga 4s": {"electrons_per_atom": 0.9, "centre_eV": -7.3, "lower_mark_eV": -9.6, "upper_mark_eV": -3.5}, "Ga 4p": {"electrons_per_atom": 2.3, "centre_eV": -2.89, "lower_mark_eV": -7.4, "upper_mark_eV": -0.7}}, "states_at_the_fermi_level_per_eV_per_atom": 0.35, "mean_states_per_eV_per_atom_in_ranges_from_the_fermi_level": {"−1.5 to 0 eV": 0.55, "−0.3 to 0 eV": 0.36, "0 to 0.3 eV": 0.35, "0 to 1.5 eV": 0.23}, "shares_at_the_fermi_level_percent": {"Dy 5d": 65, "Ga 4p": 30, "Ga 4s": 2, "the rest": 3}, "states_at_the_fermi_level_per_eV_per_atom_of_its_element": {"Dy 5d": 0.69, "Ga 4s": 0.011, "Ga 4p": 0.16}}, "structure": {"cell": {"a": 4.169, "c": 4.105}, "sites": [["Dy", "1a", 0, 0, 0], ["Ga", "2d", "1/3", "2/3", 0.5]], "relaxed_in": "r²SCAN", "starting_structure": "a measured one from the Crystallography Open Database"}, "ground_state": {"method": "r²SCAN", "program": "our DFT code", "energy_above_hull_meV_per_atom": 0, "magnetic_order_without_4f_moments": "none"}, "notes_on_the_results": {"notes": ["Within 1.5 eV of the Fermi level the density of states, per eV and atom and averaged over about 0.1 eV, is highest (0.69) at −0.70 eV. Within 1.5 eV of the Fermi level it is lowest (0.077) at +1.35 eV.", "The remaining notes are on the crystal's structure and ground state.", "Learned potentials relaxed some other structures of this formula and put them higher, and DFT didn't calculate them, so one may still be lower."]}, "run_times": {"this_property": ["Our DFT code, r²SCAN single point with density of states (3 atoms, 900 k-points, 5,184-point k-mesh for the density of states): 11 s on 4 vCPUs (AMD EPYC)."]}}